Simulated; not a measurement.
{"reaction": "TiCp2Cl2 + H2O → TiCpCl2(OH) + CpH", "what": "Exchange of Cp in dichlorobis(cyclopentadienyl)titanium with H2O, in the gas", "ligands": {"Cp": "cyclopentadienyl", "OH": "hydroxo"}, "about": "Each species is calculated as one uncharged molecule in vacuum, in its lowest form found, whatever its form in a real solid, liquid or vapour. Molecules are chosen to fill series, and some have never been made.", "series": ["Exchange of Cp in MCp2Cl2 with H2O, in the gas", "Exchange of Cp in TiCp2Cl2 with a co-reactant, in the gas"], "method": {"program": "The DFT code, in Gaussian basis sets, with all electrons and scalar relativity (X2C).", "structures": "Shapes, conformers and spins were searched with the learned potential OrbMol-v2. The lowest few of each spin were then relaxed in PBE0-D3(BJ), which also gave the harmonic vibrations. That used x2c-TZVPPall on C and H, and the energies' basis on other atoms.", "energies": "Single points on those structures, each with a search for lower electronic states, in x2c-TZVPPall (quadruple zeta from K on) with added diffuse functions, and with no counterpoise correction. Open shells are unrestricted, and so is a singlet where that lowers it. Each species has the spin that is lowest in ωB97M-V, which is the main method. ωB97M(2) is a double hybrid.", "CCSD(T)": "On restricted Hartree–Fock orbitals, in x2c-TZVPPall, plus MP2's change on going to x2c-QZVPPall with added diffuse functions. Hf to Hg instead have cc-pwCVTZ-PP and cc-pwCVQZ-PP, with core potentials. The valence is correlated, with any shells just under it, and the rest is frozen. It isn't extrapolated to a complete basis.", "thermal_terms": "An ideal gas at 1 bar, of rigid rotors with PBE0-D3(BJ)'s unscaled harmonic vibrations. The entropy of modes under about 100 cm⁻¹ is damped by Grimme's formula. Only one conformer counts, so entropies and free energies of floppy molecules are rough. All the methods share these terms, and the spin–orbit shift.", "charges_and_bond_orders": "Intrinsic charges and spin populations come from the DFT code's own form of intrinsic atomic orbitals, and bond orders are Wiberg–Mayer indices in similar orbitals.", "spin_orbit_coupling": "Only degenerate radicals' first-order lowering is counted, from their PBE0 orbitals, or for a free atom from the DFT code's built-in PBE atom."}, "check_against_measurements": "This reaction counts as unchecked, as the check had too few cases like it. On 30 measured exchange enthalpies (nearly all the mean, per ligand, of replacing all of a centre's halides, methyls or hydrides with HF or water), ωB97M-V is off by a mean of 5 kJ/mol (11%), and passes the marks that were set beforehand.", "check_of_the_search": "Of 139 random reactions that were searched again, with 2.5 times the effort and other random starts, 0 of 263 species and 2 of 32 saddles came out over 4 kJ/mol lower. The largest fall in a barrier was 41 kJ/mol (13%). The reaction enthalpies moved by a mean of 0.1 kJ/mol (0.04%). That leaves out 1 whose repeat hadn't ended.", "products_less_reactants": {"enthalpy_at_298_K_kJ_per_mol": {"ωB97M-V": -4.4, "PBE0-D3(BJ)": -1.3, "r²SCAN-D4": -15.4, "ωB97M(2)": 18.4, "CCSD(T)": 11.3}, "agreement": "The 5 values disagree on its sign. They span 34 kJ/mol, or 775% of ωB97M-V's.", "its_parts_kJ_per_mol": {"ωB97M-V electronic energy": 1.7, "spin–orbit shift": 0.0, "PBE0-D3(BJ) zero-point energy": -3.8, "heating to 298 K": -2.2}, "PBE0-D3(BJ)_entropy_at_298_K_J_per_mol_K": 58, "ωB97M-V_Gibbs_energy_at_1_bar_kJ_per_mol": {"298 K": -22, "500 K": -34, "700 K": -46}, "D3(BJ)_dispersion's_part_of_PBE0's_value_kJ_per_mol": 21.1}, "barrier": {"path": "One step, in the reactant's spin, in which one molecule of the co-reactant binds to the centre, and passes a hydrogen to the leaving ligand's donor atom. No other mechanism was searched, and one may be faster. Any complex of the two reactants isn't calculated here. Where a Lewis acid meets a base such as NH3 or H2O, the barrier from their complex can be higher by 100 kJ/mol or more.", "search": "It's the lowest found in 24 tries with the learned potential OrbMol-v2, refined in PBE0-D3(BJ). Only the potential's own saddle, which lies close by, was followed downhill to both sides.", "check_against_measurements": "This kind of step is unchecked, as the check had no such case. A check on 9 measured activation energies (of β-hydride elimination from alkyls of B, Al and Ga, and of the decay of SiH4, Si2H6 and GeH4) missed its marks, as only 5 gave a saddle in PBE0. With ωB97M-V added for such saddles, 9 of the same cases give one, and ωB97M-V is off by a mean of 10 kJ/mol (6.3%), and most on Si2H6, whose saddle lies under its products. Its changes between like molecules are 83% off, and too few are clear for a verdict.", "from_the_separate_reactants_to_the_saddle_without_tunnelling": {"enthalpy_at_298_K_kJ_per_mol": {"ωB97M-V": 99.7, "PBE0-D3(BJ)": 85.1, "r²SCAN-D4": 68.4, "ωB97M(2)": 115.8, "CCSD(T)": 111.0}, "agreement": "The 5 values agree on its sign. They span 47 kJ/mol, or 48% of ωB97M-V's.", "its_parts_kJ_per_mol": {"ωB97M-V electronic energy": 113.3, "spin–orbit shift": 0.0, "PBE0-D3(BJ) zero-point energy": -9.6, "heating to 298 K": -4.0}, "PBE0-D3(BJ)_entropy_at_298_K_J_per_mol_K": -141, "ωB97M-V_Gibbs_energy_at_1_bar_kJ_per_mol": {"298 K": 142, "500 K": 171, "700 K": 200}, "D3(BJ)_dispersion's_part_of_PBE0's_value_kJ_per_mol": -8.3}, "saddle_in_PBE0-D3(BJ)": {"imaginary_wavenumber_cm⁻¹": 1159, "breaking": [{"bond": "O–H", "length_Å": 1.268, "order": 0.38}, {"bond": "Ti–C", "length_Å": 3.737, "order": 0.06}], "forming": [{"bond": "C–H", "length_Å": 1.363, "order": 0.39}, {"bond": "Ti–O", "length_Å": 1.939, "order": 0.64}], "moving_hydrogen's_intrinsic_charge_e": 0.33, "centre's_intrinsic_charge_e": 1.31, "atoms_Å": "Ti 0.000 0.000 0.000; C -0.225 -1.432 -1.833; C -1.315 -0.530 -1.863; C -2.118 -0.779 -0.737; C -1.515 -1.815 0.002; C -0.348 -2.223 -0.682; H 0.596 -1.450 -2.532; H -1.471 0.245 -2.596; H -3.001 -0.230 -0.455; H -1.874 -2.217 0.934; H 0.366 -2.951 -0.330; C 2.185 -0.875 2.902; C 0.966 -0.144 2.941; C -0.066 -1.014 2.600; C 0.482 -2.343 2.517; C 1.827 -2.271 2.729; H 3.129 -0.520 3.293; H 0.871 0.920 3.099; H -1.115 -0.757 2.621; H -0.077 -3.241 2.297; H 2.531 -3.090 2.679; Cl 0.921 1.516 -1.452; Cl -1.213 1.573 1.063; O 1.836 -0.524 0.341; H 2.171 -0.660 1.556; H 2.482 0.005 -0.132"}}, "rates": {"method": "Transition-state theory for this one path, with no tunnelling or recrossing, for a free precursor molecule in 100 Pa of the co-reactant. It's capped where the step or its reverse would outrun the collisions of hard spheres 5 Å across. Where the two bind by over about 90 kJ/mol, most of the precursor can be held as their complex, and reacts more slowly than this. It's the forward rate alone, in the high-pressure limit, so a small molecule at a reactor's pressure can be far slower, and a surface far faster. The rates aren't checked against measurements, and an error of 10 kJ/mol changes one 8-fold at 300 °C. The methods share their entropies, whose error can be tenfold too, and isn't in the spread.", "200 °C": {"log10_of_the_rate_per_s": {"ωB97M-V": -8.5, "PBE0-D3(BJ)": -6.8, "r²SCAN-D4": -5.0, "ωB97M(2)": -10.2, "CCSD(T)": -9.7}, "spread_across_methods_in_powers_of_ten": 5.2, "in_ωB97M-V": {"set_by": "the saddle", "ΔH_kJ_per_mol": 101, "log10_of_the_prefactor_of_exp(−ΔH/RT)_per_s": 2.6}}, "300 °C": {"log10_of_the_rate_per_s": {"ωB97M-V": -6.5, "PBE0-D3(BJ)": -5.1, "r²SCAN-D4": -3.6, "ωB97M(2)": -7.9, "CCSD(T)": -7.5}, "spread_across_methods_in_powers_of_ten": 4.3, "in_ωB97M-V": {"set_by": "the saddle", "ΔH_kJ_per_mol": 101, "log10_of_the_prefactor_of_exp(−ΔH/RT)_per_s": 2.8}}, "400 °C": {"log10_of_the_rate_per_s": {"ωB97M-V": -5.1, "PBE0-D3(BJ)": -3.9, "r²SCAN-D4": -2.6, "ωB97M(2)": -6.3, "CCSD(T)": -5.9}, "spread_across_methods_in_powers_of_ten": 3.7, "in_ωB97M-V": {"set_by": "the saddle", "ΔH_kJ_per_mol": 103, "log10_of_the_prefactor_of_exp(−ΔH/RT)_per_s": 2.9}}}, "species": [{"species": "TiCp2Cl2", "name": "dichlorobis(cyclopentadienyl)titanium", "formula": "C10H10Cl2Ti", "spin": "singlet", "starts_relaxed": {"by the learned potential": 32, "by DFT, until clearly higher": 1}, "in_PBE0-D3(BJ)": {"bonds_to_the_centre": [{"ligand": "Cp", "count": 2, "binds": "by 5 of its 5 possible donor atoms", "distances_Å": {"Ti–C": [2.354, 2.368, 2.379, 2.396, 2.403]}, "sum_of_those_bonds'_orders": 1.38, "ligand's_intrinsic_charge_e": -0.15}, {"ligand": "Cl", "count": 2, "distances_Å": {"Ti–Cl": 2.319}, "bond_order": 0.79, "relaxed_force_constant_N_per_m": 143, "ligand's_intrinsic_charge_e": -0.45}], "angles_degrees": {"Cl–Ti–Cl": [97], "Cl–Ti–Cp": [105, 107], "Cp–Ti–Cp": [131]}, "centre's_charge_e": {"intrinsic": 1.2, "Bader": 1.88}, "dipole_moment_D": 4.92, "highest_filled_level_eV": -6.71, "orbital_gap_eV": 4.3, "zero_point_energy_kJ_per_mol": 457.0, "entropy_at_298_K_J_per_mol_K": 453, "strongest_harmonic_infrared_bands_[cm⁻¹,km/mol]": [[248, 27], [384, 36], [408, 32], [422, 32], [844, 282]], "atoms_Å": "Ti 0.000 0.000 0.000; C -0.469 -0.637 -2.269; C -1.207 0.523 -2.002; C -2.151 0.219 -0.993; C -1.984 -1.125 -0.635; C -0.917 -1.653 -1.403; H 0.352 -0.717 -2.960; H -1.046 1.493 -2.441; H -2.842 0.915 -0.547; H -2.556 -1.659 0.106; H -0.532 -2.659 -1.358; C 1.423 -0.187 1.918; C 0.164 0.208 2.388; C -0.761 -0.807 2.076; C -0.048 -1.864 1.458; C 1.293 -1.474 1.348; H 2.321 0.408 1.931; H -0.072 1.157 2.837; H -1.816 -0.789 2.298; H -0.467 -2.797 1.118; H 2.081 -2.033 0.870; Cl 2.060 0.220 -1.041; Cl -0.360 2.263 0.356"}}, {"species": "H2O", "name": "water", "formula": "H2O", "smiles": "O", "spin": "singlet"}, {"species": "TiCpCl2(OH)", "name": "dichloro(cyclopentadienyl)(hydroxo)titanium", "formula": "C5H6Cl2OTi", "spin": "singlet", "starts_relaxed": {"by the learned potential": 32, "by DFT, until clearly higher": 2}, "in_PBE0-D3(BJ)": {"bonds_to_the_centre": [{"ligand": "Cp", "count": 1, "binds": "by 5 of its 5 possible donor atoms", "distances_Å": {"Ti–C": [2.345, 2.354, 2.356, 2.357, 2.36]}, "sum_of_those_bonds'_orders": 1.29, "ligand's_intrinsic_charge_e": -0.2}, {"ligand": "Cl", "count": 2, "distances_Å": {"Ti–Cl": 2.233}, "bond_order": 0.91, "relaxed_force_constant_N_per_m": 204, "ligand's_intrinsic_charge_e": -0.4}, {"ligand": "OH", "count": 1, "distances_Å": {"Ti–O": 1.779}, "bond_order": 1.11, "relaxed_force_constant_N_per_m": 362, "ligand's_intrinsic_charge_e": -0.3}], "angles_degrees": {"Cl–Ti–Cl": [104], "Cl–Ti–Cp": [114], "Cl–Ti–O": [104], "Cp–Ti–O": [116]}, "centre's_charge_e": {"intrinsic": 1.29, "Bader": 2.07}, "dipole_moment_D": 5.01, "highest_filled_level_eV": -7.62, "orbital_gap_eV": 5.21, "zero_point_energy_kJ_per_mol": 266.1, "entropy_at_298_K_J_per_mol_K": 427, "strongest_harmonic_infrared_bands_[cm⁻¹,km/mol]": [[445, 140], [511, 201], [760, 104], [845, 142], [3963, 201]], "atoms_Å": "Ti 0.000 0.000 0.000; C 1.443 1.849 -0.026; C 2.051 0.860 0.776; C 1.233 0.645 1.899; C 0.122 1.515 1.801; C 0.258 2.263 0.620; H 1.799 2.203 -0.981; H 2.961 0.328 0.549; H 1.392 -0.088 2.673; H -0.711 1.551 2.485; H -0.450 2.980 0.239; Cl -1.050 -1.461 1.323; Cl -1.616 0.785 -1.327; O 0.976 -1.015 -1.087; H 1.877 -1.105 -1.391"}}, {"species": "CpH", "name": "cyclopentadiene", "formula": "C5H6", "smiles": "C1=CCC=C1", "spin": "singlet"}], "run_times": ["search over shapes, conformers and spins, with the learned potential OrbMol-v2, 4 runs (3 to 23 atoms): 13 to 117 s each on 4 vCPUs (AMD EPYC, Intel Xeon).", "PBE0-D3(BJ) relaxations and vibrations, in the DFT code (23 atoms): 226 s on 16 vCPUs (AMD EPYC).", "single points in four functionals, with PBE0's charges and bond orders, in the DFT code, 2 runs (23 to 26 atoms): 112 to 210 s each on 16 vCPUs (AMD EPYC).", "PBE0-D3(BJ) relaxations and vibrations, in the DFT code, 2 runs (3 to 11 atoms): 7 to 23 s each on 4 vCPUs (AMD EPYC).", "single points in four functionals, with PBE0's charges and bond orders, in the DFT code, 2 runs (3 to 11 atoms): 13 to 40 s each on 4 vCPUs (AMD EPYC).", "PBE0-D3(BJ) relaxations and vibrations, in the DFT code (15 atoms): 290 s on 8 vCPUs (AMD EPYC).", "single points in four functionals, with PBE0's charges and bond orders, in the DFT code (15 atoms): 134 s on 8 vCPUs (AMD EPYC).", "CCSD(T) in a triple-zeta basis, and MP2 in a quadruple-zeta one, in the DFT code (23 atoms): 41 s on one H200.", "CCSD(T) in a triple-zeta basis, and MP2 in a quadruple-zeta one, in the DFT code (3 atoms): 3 s on 4 vCPUs (AMD EPYC).", "CCSD(T) in a triple-zeta basis, and MP2 in a quadruple-zeta one, in the DFT code (15 atoms): 401 s on 16 vCPUs (AMD EPYC).", "CCSD(T) in a triple-zeta basis, and MP2 in a quadruple-zeta one, in the DFT code (11 atoms): 24 s on 8 vCPUs (AMD EPYC).", "search for the saddle point, with the learned potential OrbMol-v2 (26 atoms): 759 s on 4 vCPUs (AMD EPYC).", "PBE0-D3(BJ) saddle search and vibrations, in the DFT code (26 atoms): 232 s on 16 vCPUs (AMD EPYC).", "CCSD(T) in a triple-zeta basis, and MP2 in a quadruple-zeta one, in the DFT code (26 atoms): 78 s on one H100."]}